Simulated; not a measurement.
{"formula": "V8Sn", "space_group": "I4/mmm", "property": "magnetic ground state among collinear orders", "method": {"name": "r²SCAN", "program": "dft", "known_error": "On metals of V to Ni other than oxides and halides in our tests, it told rightly whether a magnet has a net moment or is an antiferromagnet in 82 of 96, made strong magnets' net moments 14% too large on average, and gave moments to 13 of 22 that have no magnetic order. Its competing phases and elements may have used one too. Put on one zero, their energies agreed within 0.13 meV per atom in nine of ten, but about one magnetic run in fifty ended in another state."}, "notes": ["The moments are spins alone, and a site's is that within a sphere whose radius is about 0.4 of its atom's shortest bond.", "A label such as V1 counts that element's sites, in the structure's order.", "The values with spin–orbit coupling rest on a further run, with no atom moved and the spins started along c. All the others leave it out."], "caution": "Some of these results are doubtful; see the notes after them.", "values": {"magnetic_order": "antiferromagnetic", "kind_of_order_is_decided_in_this_method": false, "net_moment_μB_per_formula_unit": 0.0, "site_moments_μB": {"V1": [0.46, -0.46]}, "with_spin_orbit": {"sizes_of_spin_moments_μB": {"V": {"from": 0.0, "to": 0.47}}}, "without_it_on_the_same_k_points": {"sizes_of_spin_moments_μB": {"V": {"from": 0.0, "to": 0.47}}}, "list_of_orders": [{"order": "the ground state's order (spins opposed in half of the V1–V1 pairs at 2.40 Å and half at 3.26 Å)", "energy_meV_per_magnetic_atom": -1.0}, {"order": "no moments", "energy_meV_per_magnetic_atom": 0}]}, "structure": {"cell": {"a": 9.125, "c": 3.079}, "sites": [["V", "8h", 0.3219, 0.3219, 0], ["V", "8i", 0.3402, 0, 0], ["Sn", "2a", 0, 0, 0]], "relaxed_in": "r²SCAN", "starting_structure": "a calculated one from the Alexandria database"}, "ground_state": {"method": "r²SCAN", "program": "dft", "energy_above_hull_meV_per_atom": 32}, "notes_on_the_results": {"notes": ["By their coarse meshes of k-points, the list's energies can be several meV off.", "The magnetic order is undecided, since the lowest states are too close to rank with confidence. The values are for one of them. Spins are opposed in half of the V1–V1 pairs at 2.41 Å and in all at 3.08 Å. Only some starts reach its moments, and DFT often gives such a metal moments that the real one lacks, so this one's may not be real.", "This is the lowest state found from 14 collinear starts. The list's distances and energies, per magnetic atom, are from rougher runs with fewer k-points, on the structure relaxed from parallel spins. With the two compared states relaxed and with the full k-points, this state lies 2.0 meV per magnetic atom below the state without moments. The atoms that count as magnetic here are half of the V."]}}